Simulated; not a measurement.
{"property": "core-level binding energies and their shifts (XPS)", "surface": "bare Pd(111)", "species": "Si2H6 (disilane), after a reaction on the surface. It is split into 2 × SiH (bonded to the surface's Pd) and 4 × H (bonded to the surface's Pd). Within the adsorbate 4 Si–H and 1 Si–Si bonds opened.", "structure_from": "r²SCAN+rVV10 in our DFT code relaxed it, after a search with a learned potential. That search was for the whole adsorbate and met this product on the way, so other products may lie lower, and the barrier to it wasn't calculated. In that functional it lies at -5.93 eV from the clean slab and the free adsorbate.", "series": ["Core levels of the products of the adsorption of Si2H6 on the close-packed faces of bare metals, changing the metal"], "slab": "The slab was cut from the bulk crystal, with 4 atomic layers. The lowest 2 are held at the bulk's places. Here its cell has 64 Pd, 2 Si and 6 H in all, on 1.05 nm², which makes 0.95 of the added species per nm².", "definition": "A binding energy is the energy that takes one electron out of that atom's core shell, with the other electrons relaxed and the nuclei held, as in the main line of an X-ray photoelectron spectrum (XPS). It counts from the Fermi level. For a shift from a gas, the clean face's work function is added. A shift is this line less the other, so that a positive one is a higher binding energy. Its initial-state part is the change in the depth of the shell's Kohn–Sham level without a hole, and its final-state part is the rest, which is negative where the hole is better screened. Satellites, multiplets and vibrations are left out.", "method": "Plane-wave PAW DFT in VASP 6.6.1, in r²SCAN, RPBE and PBEsol, all on that one structure, with a cutoff of 450 eV, real-space projectors, Gaussian smearing of 0.15 eV, a shifted 3×3 mesh, and the Coulomb kernel cut off across the vacuum. The PAW files are Pd, Si_GW and H. Each energy is the difference of two self-consistent total energies, with and without the hole (ΔSCF). The hole is spherical and has no spin, and the rest of the core is frozen. The runs have no spin. The electron goes to the Fermi level. Our own classical correction, for a charge and its mirror image with the calculated dipole, takes out the repulsion of the hole's periodic images. Charges are Bader's, from critic2, and count the hole's own. They're only a rough guide to a shift, since a hole makes its atom's basin swell, and the border between two atoms of one element moves easily. So a species' gain of Bader electrons overstates what the hole draws from the slab, most of all where its atom is bonded to the surface. A bond here is a distance within about 0.4 Å of the sum of two covalent radii. For H that is 0.3 Å, so a line's fragment may be named without an H that bridges to the surface.", "scale": "The calculation gives only differences, so each functional is made to match one measured line of each element, which no shift depends on: Si 2p3/2 at 107.1 eV in SiH4 gas (our estimate from the 107.3 eV that Ozaki et al., 2016 give for Si 2p, which we take for the doublet's centre); Pd 3d5/2 at 335.08 eV from the Fermi level in palladium (as given by NIST Technical Note 1289).", "known_errors": "Our lab check was on faces of metals, clean and with atoms or small molecules. r²SCAN missed 19 measured shifts of the substrate's own top atoms by 0.07 eV on average, or 20% of their mean size (RPBE by 0.06 eV and PBEsol by 0.06 eV), and by 0.1 at most, and had the right sign in 15 of the 15 of 0.2 eV or more. It missed 34 binding energies by 0.20 eV on average, or 0.05% (RPBE by 0.26 eV and PBEsol by 0.27 eV), and by 0.7 at most. In a change of those from one species or surface to another it missed by 0.29 eV, or 23% of the changes' mean size. That met our own marks. It had no case like this one, with such a species on this sort of substrate, so these values' errors may be larger. On the molecules by which we chose the PAW files, r²SCAN's shifts differed on average from those of all-electron PySCF, whose whole core relaxes, by 0.18 eV for Si (7%; 6 molecules; 0.11 eV in the final-state part alone) and 0.12 eV for Pd (in a shift of only 0.0; 2 molecules; 0.01 eV in the final-state part alone). In tests on Al, Cu or Ru, a line moved by 0.02 eV on average and 0.07 at most with the holes twice as far apart, at the same coverage (6 holes, in PBEsol); by 0.01 eV on average and 0.02 at most with a finer k-mesh (6 holes, in PBEsol); by 0.04 eV on average and 0.14 at most with a cutoff of 600 eV and exact projectors (6 holes, in r²SCAN). At the top of a tall species the holes' distance moved one by 0.11 eV. No thicker slab of a metal was tested. No shift of a surface species from a free molecule was checked against measurements, and such a one also has the error of the face's vacuum level. The lines are for this coverage, and include the field of the species in the other cells. In three PBEsol tests outside metals, a quarter of the coverage moved a line by 0.14 to 0.37 eV, or 14 to 27% of the species' change to the vacuum level. A line also depends on its structure: bonds 0.02 Å shorter moved one molecule's Hf 4f by 0.22 eV.", "substrate": {"about": "Its own lines are of a hole in a supercell of 64 atoms of the bulk crystal, at the slab's calculated lattice. The scales' crystals have lattices of their own, so even a pure metal's line can differ a little from the one that sets its scale.", "binding_energy_eV": {"Pd 3d5/2": {"r²SCAN": 335.09, "RPBE": 335.09, "PBEsol": 335.09}}, "clean_face's_work_function_eV": {"r²SCAN": 5.28, "RPBE": 5.08, "PBEsol": 5.4}, "work_function_with_the_species_in_r²SCAN_eV": 4.84}, "lines": [{"line": "Si 2p3/2", "atom": "Si1", "which_is": "Si in SiH, bonded to H, and to 3 Pd of the surface", "atoms_like_it_with_itself": 2, "bond_lengths_ang": {"H": [1.49], "surface Pd": [2.22, 2.26, 2.28]}, "height_over_the_clean_face's_outermost_heavy_atom_ang": 1.7, "binding_energy_eV": {"r²SCAN": 99.55, "RPBE": 99.6, "PBEsol": 99.68}, "shifts": [{"from": "free Si2H6's Si bonded to 3 H and Si", "eV": {"r²SCAN": -1.76, "RPBE": -1.89, "PBEsol": -1.54}, "initial-state_part_in_r²SCAN_eV": 1.8, "final-state_part_in_r²SCAN_eV": -3.56}], "in_r²SCAN": {"bader_charge_without_and_with_the_hole_e": [1.77, 0.54], "species'_gain_of_bader_electrons_with_the_hole": 1.86, "correction_for_the_hole's_images_already_included_eV": 0.0}}, {"line": "Pd 3d5/2", "atom": "Pd2", "which_is": "surface Pd bonded to 9 Pd, and to 2 Si of the species", "atoms_like_it_with_itself": 1, "bond_lengths_ang": {"Pd": "2.73 to 2.86", "species Si": [2.28, 2.29]}, "height_over_the_clean_face's_outermost_heavy_atom_ang": 0.1, "binding_energy_eV": {"r²SCAN": 336.56, "RPBE": 336.43, "PBEsol": 336.36}, "shifts": [{"from": "the substrate's own line", "eV": {"r²SCAN": 1.47, "RPBE": 1.34, "PBEsol": 1.27}, "initial-state_part_in_r²SCAN_eV": 0.91, "final-state_part_in_r²SCAN_eV": 0.56}], "in_r²SCAN": {"bader_charge_without_and_with_the_hole_e": [-0.57, -0.25], "correction_for_the_hole's_images_already_included_eV": 0.0}}, {"line": "Pd 3d5/2", "atom": "Pd3", "which_is": "surface Pd bonded to H and 9 Pd", "atoms_like_it_with_itself": 8, "bond_lengths_ang": {"H": [1.76], "Pd": "2.70 to 2.78"}, "height_over_the_clean_face's_outermost_heavy_atom_ang": 0.0, "binding_energy_eV": {"r²SCAN": 335.11, "RPBE": 335.08, "PBEsol": 335.05}, "shifts": [{"from": "the substrate's own line", "eV": {"r²SCAN": 0.03, "RPBE": -0.01, "PBEsol": -0.04}, "initial-state_part_in_r²SCAN_eV": -0.26, "final-state_part_in_r²SCAN_eV": 0.29}], "in_r²SCAN": {"bader_charge_without_and_with_the_hole_e": [0.0, 0.18], "range_of_the_like_atoms'_initial-state_shifts_from_this_one_eV": [-0.05, 0.04], "correction_for_the_hole's_images_already_included_eV": 0.0}}, {"line": "Pd 3d5/2", "atom": "Pd4", "which_is": "surface Pd bonded to H and 9 Pd, and to Si of the species", "atoms_like_it_with_itself": 4, "bond_lengths_ang": {"H": [1.84], "Pd": "2.72 to 2.88", "species Si": [2.25]}, "height_over_the_clean_face's_outermost_heavy_atom_ang": 0.1, "binding_energy_eV": {"r²SCAN": 336.14, "RPBE": 336.04, "PBEsol": 335.97}, "shifts": [{"from": "the substrate's own line", "eV": {"r²SCAN": 1.06, "RPBE": 0.95, "PBEsol": 0.89}, "initial-state_part_in_r²SCAN_eV": 0.41, "final-state_part_in_r²SCAN_eV": 0.65}], "in_r²SCAN": {"bader_charge_without_and_with_the_hole_e": [-0.31, -0.03], "range_of_the_like_atoms'_initial-state_shifts_from_this_one_eV": [-0.04, 0.06], "correction_for_the_hole's_images_already_included_eV": 0.0}}], "agreement_of_the_functionals": {"shifts_whose_sign_they_agree_on": 3, "shifts_whose_sign_they_disagree_on": 0, "other_shifts_within_0.1_eV_of_zero_in_one_or_more": 1, "their_mean_span": "0.20 eV, or 18% of the shifts' mean size"}, "clean_face's_top_atoms'_binding_energies_in_r²SCAN_eV": ["Pd bonded to 9 Pd, 0.0 Å deep: 334.83", "Pd bonded to 12 Pd, 2.2 Å deep: 335.02"], "structure": {"about": "In Å, with z along the outward normal. The atoms with lines are numbered, and the rest of the species and the slab's nearest atoms follow.", "cell_ang": [[11.004, 0.0, 0.0], [-5.502, 9.529, 0.0], [0.0, 0.0, 20.0]], "atoms": ["Si1 0.00 0.00 0.00", "Pd2 1.45 0.89 -1.52", "Pd3 6.89 0.94 -1.62", "Pd4 -0.01 3.35 -1.54", "H -0.10 -0.07 1.49", "Si 1.46 2.61 -0.01", "H 1.49 2.72 1.48", "H 8.18 0.11 -0.76", "H -0.01 5.01 -0.77", "Pd 0.05 -1.55 -1.59", "Pd 2.87 3.35 -1.58", "Pd -1.38 0.95 -1.52", "Pd 4.18 0.89 -1.59", "Pd 5.59 3.32 -1.64", "Pd -2.73 3.32 -1.64", "Pd 2.82 -1.47 -1.64", "Pd -1.37 5.72 -1.63", "Pd 5.54 1.71 -3.90", "Pd 5.53 -1.45 -1.64", "Pd 1.43 5.71 -1.59", "Pd 6.93 -0.67 -3.90", "Pd 8.31 1.71 -3.88", "Pd 8.26 -1.48 -1.60", "Pd -1.32 4.10 -3.88", "Pd 1.42 -0.66 -3.87", "Pd 2.78 1.71 -3.87", "Pd 0.04 1.72 -3.86", "Pd 1.43 4.09 -3.88", "H 4.29 2.49 -0.79", "H 0.05 -3.18 -0.74"]}, "run_times": ["the ground state of a slab in VASP, in PBEsol and then RPBE and then r²SCAN (72 atoms): 1,285 s on 16 vCPUs (AMD EPYC).", "a core hole of a slab in VASP, in PBEsol and then RPBE and then r²SCAN, 4 runs (72 atoms): 1,230 to 2,377 s each on 16 vCPUs (AMD EPYC)."]}